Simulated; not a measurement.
{"material": "amorphous Sb₅₃Te₂₈S₁₉", "nominal_atomic_percent": {"S": 19.0, "Sb": 53.0, "Te": 28.0}, "how_its_cells_were_made": "A learned potential (a NEP) cooled 6 melts of about 100 atoms (starting temperature 1200 K) at 0.7 to 2.1 K/ps, under 0.3 GPa, and another, PET-MAD, annealed them. VASP, in r²SCAN+rVV10 without spin, then relaxed each glass's atoms and volume at 0 K. The melts were cooled under a load, which was chosen to bring six trial glasses near their measured densities. So fast a quench leaves more disorder than a real glass has, and the composition may really crystallise or unmix.", "cells": 6, "density": {"method": "The volume that VASP's r²SCAN+rVV10 gave after the learned potential's quench.", "known_error": "It was about 4% under the measured density in 32 chalcogenide glasses and films.", "g_per_cm3": 5.48}, "thermal_conductivity": {"method": "Calculated by the harmonic theory of Allen and Feldman, in r²SCAN+rVV10 without spin, by our plane-wave PAW DFT code. That relaxed each cell's atoms again at its volume, to 0.003 eV/Å, and found its force constants by perturbation theory, at 300 eV and Γ. They were interpolated to 4×4×4 wavevectors. The long-ranged forces of the Born charges are left out in every cell, and the levels there are smeared by 0.05 eV. A mode's diffusivity sums its couplings to the others by the heat flux, and we gave that sum's delta function a Gaussian's standard deviation of 0.32 to 0.34 meV, which is four spacings of the lower half of the modes. The modes have Bose–Einstein statistics, and the structure is frozen at every temperature. Anharmonicity, the long free paths of sound waves, any electrons' heat and a film's interfaces are left out.", "known_error": "It usually reads low, and it failed its check on changes. For about 35 chalcogenide glasses and films at room temperature, it gave a median of about 0.75 of the measured value, and 0.6 to 1.15 for eight in ten. Most bulk selenides read about 0.7, as did Ge₂Sb₂Te₅, the best-measured film, while one laboratory's films and two Te-rich glasses mostly read high. It followed the changes among bulk Ge–Ga–Se glasses, but among like tellurides it did worse than assuming none. Other temperatures are unchecked, and many such glasses soften or crystallise below 600 K.", "numerical_tests": "In tests on about ten chalcogenide cells, another k-point moved the value at 300 K by up to 4%, and the recommended 500 eV by about 1% at most. Leaving out the Born charges' forces lowered it by 2 to 6%. VASP's force constants, with our own sum, gave 7% more in one cell. Twice the atoms moved GeSe₂'s by −1 ± 3%.", "cautions": ["Some of these results are doubtful; see the notes after them."], "at_300_k_w_per_m_k": 0.158, "its_standard_error_over_the_cells": 0.002, "by_cell_at_300_k_w_per_m_k": {"1": 0.152, "2": 0.158, "3": 0.153, "4": 0.158, "5": 0.158, "6": 0.169}, "thermal_diffusivity_at_300_k_mm2_per_s": 0.127, "by_temperature_w_per_m_k": {"100 K": 0.146, "150 K": 0.153, "200 K": 0.156, "250 K": 0.157, "300 K": 0.158, "400 K": 0.159, "500 K": 0.159, "600 K": 0.159}, "notes_on_the_results": {"cautions": ["In cells 1, 4 and 5, some interpolated modes away from Γ are imaginary, and are left out.", "Cell 1: Its response to a field was very uneven, or off by over 10% by the program's estimate, so it was run again without the field.", "Cell 2: It had an imaginary mode of 5.6 cm⁻¹ at Γ, and was pushed along that and relaxed again.", "Cell 2: Its response to a field was very uneven, or off by over 10% by the program's estimate, so it was run again without the field.", "Cell 4: Its response to a field was very uneven, or off by over 10% by the program's estimate, so it was run again without the field."]}}, "minimum_thermal_conductivity": {"method": "Cahill and Pohl's formula, for comparison, with the speeds of sound from Voigt's averages of VASP's r²SCAN+rVV10 elastic constants. For those a learned potential proposed how the ions follow a strain.", "known_error": "It reads high. For about 35 chalcogenides, the value at 300 K was a median 1.3 times the measured one, and 1.1 to 2.1 for eight in ten. Such cells' Young's moduli average about 14% under the measured ones, so the speeds are probably a little low.", "longitudinal_and_transverse_speeds_km_per_s": [2.34, 1.27], "at_300_k_w_per_m_k": 0.26, "at_high_temperature_w_per_m_k": 0.27}, "thermodynamics": {"method": "Our harmonic sums over the same r²SCAN+rVV10 modes of our DFT code, at constant volume.", "known_error": "They weren't checked against measurements. They leave out anharmonicity, expansion, the glass transition and the configurational entropy.", "heat_capacity_j_per_g_k": {"100 K": 0.182, "150 K": 0.206, "200 K": 0.217, "250 K": 0.223, "300 K": 0.226, "400 K": 0.23, "500 K": 0.231, "600 K": 0.232}, "vibrational_entropy_at_300_k_j_per_k_and_mole_of_atoms": 46.1, "zero_point_energy_mev_per_atom": 21.4}, "vibrations": {"method": "Our sums over the same harmonic r²SCAN+rVV10 modes and Allen–Feldman diffusivities of our DFT code, with the cells pooled. A participation ratio is 1 where all atoms share a mode's energy equally.", "known_error": "They weren't checked against measurements. In four cells of various glasses, VASP's wavenumbers agreed within about 5 cm⁻¹ (root mean square). So small a cell describes the lowest band poorly, and overstates a localised mode's participation ratio.", "columns": ["per cent of the modes", "their mean diffusivity in mm²/s", "per cent of the conductivity at 300 K", "their mean participation ratio at Γ"], "by_wavenumber_per_cm": {"0 to 20": [2.9, 0.525, 12.3, 0.39], "20 to 40": [10.8, 0.297, 26.1, 0.47], "40 to 60": [14.7, 0.203, 24.1, 0.46], "60 to 80": [13.0, 0.144, 15.1, 0.41], "80 to 100": [8.8, 0.094, 6.7, 0.3], "100 to 120": [7.4, 0.068, 4.0, 0.23], "120 to 140": [8.8, 0.062, 4.3, 0.24], "140 to 160": [12.4, 0.045, 4.4, 0.24], "160 to 180": [8.2, 0.028, 1.8, 0.16], "180 to 200": [0.7, 0.012, 0.1, 0.03], "200 to 220": [0.6, 0.007, 0.0, 0.03], "220 to 240": [1.1, 0.017, 0.1, 0.04], "240 to 260": [1.6, 0.012, 0.1, 0.04], "260 to 280": [2.2, 0.013, 0.2, 0.04], "280 to 300": [2.8, 0.015, 0.3, 0.05], "300 to 320": [3.0, 0.017, 0.3, 0.05], "320 to 340": [0.9, 0.004, 0.0, 0.03]}}, "notes_on_the_results": {"remarks": ["2 of the 6 melts showed Bragg peaks at first, and ended amorphous only when cooled again, faster."]}, "run_times": ["r²SCAN+rVV10 relaxation, perturbation theory with a field and Allen–Feldman sums in our DFT code, 3 runs (99 to 101 atoms): 1,025 to 2,402 s each on 16 vCPUs (AMD EPYC).", "r²SCAN+rVV10 relaxation, perturbation theory and Allen–Feldman sums in our DFT code, 6 runs (99 to 101 atoms): 597 to 1,077 s each on 16 vCPUs (AMD EPYC)."]}